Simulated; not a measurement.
{"formula": "Rb3Y(BO3)2", "space_group": "P-3m1", "property": "spin–orbit splittings at the band edges", "method": {"name": "r²SCAN with spin–orbit coupling", "program": "dft", "known_error": "In our tests on 11 semiconductors with no atom heavier than tellurium, r²SCAN's split-off energies were typically 5% under the measured ones (in Carrier and Wei, arXiv:cond-mat/0403409), while its gaps are usually too narrow, and its spin splittings have had only one test against measurement (Sakano et al., arXiv:1205.3005)."}, "notes": ["The bands, and so the gap, were made self-consistent with spin–orbit coupling, with no atom moved.", "The crystal has an inversion, which with time reversal keeps every level twofold, so no band's spins are split.", "The remaining notes are on the crystal's structure and ground state.", "The gap in r²SCAN is typically 20 to 30% too narrow, by our tests."], "values": {"r²SCAN_gap_without_the_coupling_eV": 3.3, "r²SCAN_gap_with_the_coupling_eV": 3.3, "valence_top_at": "Γ", "conduction_bottom_at": "Γ", "valence_spin_splitting_meV": 0, "valence_spin_splitting_coefficient_α_eV_Å": 0, "conduction_spin_splitting_meV": 0, "conduction_spin_splitting_coefficient_α_eV_Å": 0}, "structure": {"cell": {"a": 5.609, "c": 7.076}, "sites": [["Rb", "1a", 0, 0, 0], ["Rb", "2d", "1/3", "2/3", 0.2446], ["Y", "1b", 0, 0, 0.5], ["B", "2d", "1/3", "2/3", 0.6885], ["O", "6i", 0.1905, 0.8095, 0.6888]], "relaxed_in": "r²SCAN", "starting_structure": "a calculated one from the Alexandria database"}, "ground_state": {"method": "r²SCAN", "program": "dft", "energy_above_hull_meV_per_atom": 0, "magnetic_order": "none"}, "notes_on_the_results": {"notes": ["Without the coupling, neither edge is a threefold level that lies clear of the other bands, so no split-off energy is given."]}, "run_times": {"this_property": ["r²SCAN+SOC single point with band energies (12 atoms, 4×4×4 k-mesh, with a search for the band edges over many further k-points): 6 s on 16 vCPUs (AMD EPYC)."]}}